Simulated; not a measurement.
{"formula": "La6As5", "space_group": "C2/m", "property": "relaxed structure and formation energy", "method": {"name": "r²SCAN+rVV10", "program": "dft"}, "notes": ["A learned potential took the relaxation's first steps, and DFT finished it. No distortion of lower symmetry was looked for, except any that an order of spins or orbitals brings, so the crystal may be unstable against one.", "The hull is built from a list of measured and predicted phases of these elements, in the same method. Most of those were relaxed by a learned potential and then loosely by DFT, which in a few left the potential's cell as it was.", "The states at the Fermi level are averaged over about 0.1 eV.", "A label such as La1 counts that element's sites, in the structure's order.", "The formation energy is relative to double hcp La and grey As.", "Our list of phases has no other structure of this formula, so none was compared."], "caution": "Some of these results are doubtful; see the notes after them.", "structure": {"cell": {"a": 7.516, "b": 13.006, "c": 7.519, "beta": 109.48}, "sites": [["La", "4i", 0.2411, 0, 0.7577], ["La", "8j", 0.2427, 0.1722, 0.2452], ["As", "2a", 0, 0, 0], ["As", "4g", 0, 0.3343, 0], ["As", "4h", 0, 0.1666, 0.5]], "relaxed_in": "r²SCAN+rVV10", "before_relaxation": {"source": "a calculated one from the Alexandria database", "space_group": "C2/m", "cell": {"a": 7.536, "b": 13.038, "c": 7.537, "beta": 109.48}, "sites": [["La", "4i", 0.2407, 0, 0.7578], ["La", "8j", 0.2423, 0.1725, 0.2449], ["As", "2a", 0, 0, 0], ["As", "4g", 0, 0.3345, 0], ["As", "4h", 0, 0.1667, 0.5]]}}, "values": {"formation_energy_eV_per_atom": -1.649, "energy_above_hull_meV_per_atom": 19, "cohesive_energy_eV_per_atom": 5.35, "band_gap_eV": 0.0, "states_at_fermi_level_per_eV_per_atom": 0.47, "unenhanced_sommerfeld_coefficient_mJ_per_K2_per_mol_of_atoms": 1.11, "density_g_per_cm3": 5.79, "volume_Å3_per_atom": 31.5, "magnetic_order": "ferromagnetic", "kind_of_order_is_decided_in_this_method": true, "net_moment_μB_per_formula_unit": 1.03, "dimensions_of_bonding": 3, "is_polar": false, "nearest_neighbours_Å": {"La–As": 2.97}, "neighbours": {"La1": "5 As (1 at 2.97 and 4 at 3.06 Å) [LaAs₅ square pyramid]", "La2": "5 As at 2.99 to 3.09 Å [LaAs₅ square pyramid]", "As1": "6 La (2 at 2.97 and 4 at 3.08 Å)", "As2": "6 La (2 at 2.99, 2 at 3.06 and 2 at 3.09 Å)", "As3": "6 La (4 at 3.05 and 2 at 3.06 Å)"}, "lowest_mixture_of_other_formulas": [{"formula": "LaAs", "space_group": "Fm-3m", "share_of_atoms": 0.909, "formation_energy_eV_per_atom": -1.834, "structure_is_from": "the Materials Project"}, {"formula": "La", "share_of_atoms": 0.091}], "energy_above_that_mixture_meV_per_atom": 19}, "notes_on_the_results": {"notes": ["Through its 5 As, each La shares edges with 8 La, and corners with 9 La (La–As–La 93 to 180°).", "The relaxed crystal is itself among the listed phases, one from Alexandria.", "DFT often gives a metal weak moments that the real one lacks, so this one's may not be real."], "on_the_method": {"known_error": "On compounds with a large volume per atom in our tests, it missed measured formation enthalpies by 0.06 eV per atom and volumes by 1.7% on average. Its competing phases and elements may have used any of our builds. Put on one zero, their energies agreed within 0.13 meV per atom in nine of ten, but about one magnetic run in fifty ended in another state."}}, "run_times": {"relaxation_and_ground_state": ["The learned potential PET-MAD, first guess at the structure, which DFT may not use (11 atoms): 9 s on 4 vCPUs (Intel Xeon).", "r²SCAN+rVV10 single point, 2 runs (11 atoms): 17 s (96 k-points, light settings) and 30 s (3×3×3 k-mesh, spin-polarised) on 4 vCPUs (AMD EPYC).", "r²SCAN+rVV10 single point, 9 runs: from 12 s (11 atoms, 96 k-points, spin-polarised, light settings) to 56 s (22 atoms, 48 k-points, spin-polarised, light settings) on 16 vCPUs, summing to 4.3 min.", "r²SCAN+rVV10 relaxation, 2 runs (11 atoms, 5×5×5 k-mesh): 17 s (5 steps) and 35 s (spin-polarised, 4 steps) on 16 vCPUs (AMD EPYC).", "r²SCAN+rVV10 single point with band energies (11 atoms, 256 k-points, bands at 211 k-points, spin-polarised): 62 s on 16 vCPUs (AMD EPYC).", "Together these used 1.7 vCPU-hours."]}}